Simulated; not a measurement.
{"formula": "Ca6Si2N", "space_group": "Fm-3m", "property": "relaxed structure and formation energy", "method": {"name": "r²SCAN", "program": "dft", "known_error": "On alloys and other crystals with few anions or none in our tests, it missed measured formation enthalpies by 0.05 eV per atom and volumes by 1.5% on average. Its competing phases and elements may have used any of our builds. Put on one zero, their energies agreed within 0.13 meV per atom in nine of ten, but about one magnetic run in fifty ended in another state."}, "notes": ["A learned potential took the relaxation's first steps, and DFT finished it. No distortion of lower symmetry was looked for, except any that an order of spins or orbitals brings, so the crystal may be unstable against one.", "The formation energy is relative to fcc Ca, diamond Si and N₂ molecules.", "Our list of phases has no other structure of this formula, so none was compared.", "Its gap is called direct or indirect in the zone of the magnetic cell, which is twice as large as the crystal's primitive cell and folds its bands.", "r²SCAN can choose the wrong magnetic order, or give one to a crystal that really has none."], "values": {"formation_energy_eV_per_atom": -0.637, "energy_above_hull_meV_per_atom": 25, "cohesive_energy_eV_per_atom": 3.6, "band_gap_eV": 0.57, "gap_is_direct": true, "least_direct_gap_eV": 0.57, "density_g_per_cm3": 2.33, "volume_Å3_per_atom": 24.58, "magnetic_order": "antiferromagnetic", "kind_of_order_is_decided_in_this_method": true, "net_moment_μB_per_formula_unit": 0.0, "dimensions_of_bonding": 3, "is_polar": false, "nearest_neighbours_Å": {"Ca–N": 2.32, "Ca–Si": 3.4}, "neighbours": {"Ca": "1 N at 2.32 Å, 4 Ca at 3.28 Å and 4 Si at 3.40 Å", "Si": "12 Ca at 3.40 Å [cuboctahedron]", "N": "6 Ca at 2.32 Å [NCa₆ octahedron]"}, "lowest_mixture_of_other_formulas": [{"formula": "Ca2Si", "space_group": "Pnma", "share_of_atoms": 0.667, "formation_energy_eV_per_atom": -0.544, "structure_is_from": "the Materials Project"}, {"formula": "Ca2N", "space_group": "R-3m", "share_of_atoms": 0.333, "formation_energy_eV_per_atom": -0.897, "structure_is_from": "the Materials Project"}], "energy_above_that_mixture_meV_per_atom": 25}, "structure": {"cell": {"a": 9.601}, "sites": [["Ca", "24e", 0.2413, 0, 0], ["Si", "8c", 0.25, 0.25, 0.25], ["N", "4a", 0, 0, 0]], "relaxed_in": "r²SCAN", "before_relaxation": {"source": "a calculated one from the Alexandria database", "space_group": "Fm-3m", "cell": {"a": 9.639}, "sites": [["Ca", "24e", 0.2417, 0, 0], ["Si", "8c", 0.25, 0.25, 0.25], ["N", "4a", 0, 0, 0]]}}, "notes_on_the_results": {"notes": ["The hull is built from a list of measured and predicted phases of these elements, in the same method. Most of those were relaxed by a learned potential and then loosely by DFT, which in a few left the potential's cell as it was. Unlike the crystal, the competing phases and elements weren't searched for opposed orders of spins that no one atom holds, which could lower some of them.", "The relaxed crystal is itself among the listed phases, one from Alexandria.", "Each spin is spread over several atoms or lies between them. The spin density's absolute value adds up to 0.96 μB per formula unit, and the moments within atomic spheres, without their signs, to 0.15. The state that counts as parallel spins has a net moment of 1.00 μB per formula unit."]}, "run_times": {"relaxation_and_ground_state": ["The learned potential PET-MAD, first guess at the structure, which DFT may not use (9 atoms): 15 s on 4 vCPUs (AMD EPYC).", "r²SCAN single point, 7 runs: from 5 s (9 atoms, 4×4×4 k-mesh, light settings) to 21 s (18 atoms, 32 k-points, spin-polarised, light settings) on 4 vCPUs (AMD EPYC), summing to 75 s.", "r²SCAN relaxation, 3 runs (9 atoms): from 10 s (5×5×5 k-mesh, 4 steps) to 19 s (5×5×5 k-mesh, spin-polarised, 5 steps) on 4 vCPUs (AMD EPYC), summing to 40 s.", "r²SCAN relaxation, 2 runs (9 atoms, 2 steps): 6 s (6×6×6 k-mesh, spin-polarised) and 6 s (432 k-points) on 16 vCPUs (AMD EPYC).", "r²SCAN single point, 9 runs (spin-polarised): from 7 s (9 atoms, 32 k-points, light settings) to 2.6 min (18 atoms, 256 k-points) on 4 vCPUs (Intel Xeon), summing to 6.0 min.", "r²SCAN relaxation (18 atoms, 108 k-points, spin-polarised, 2 steps): 58 s on 4 vCPUs (Intel Xeon).", "r²SCAN single point with band energies, 2 runs (18 atoms, 108 k-points, spin-polarised): 38 s (bands at 8 k-points) and 56 s (bands at 35 k-points) on 4 vCPUs (Intel Xeon).", "Together these used 46 vCPU-minutes."]}}